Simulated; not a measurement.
{"formula": "TiNI", "space_group": "Pmmn", "property": "Seebeck coefficient against doping and temperature", "of": {"carriers": "holes"}, "method": {"name": "Boltzmann equation at a constant relaxation time, on r²SCAN's bands with spin–orbit coupling and without rVV10", "program": "The DFT code and BoltzTraP2 26.3.1", "known_error": "In our tests on six undoped semimetals at 300 K, it had the wrong sign in four, and missed the measured coefficients by 9 to 177 μV/K. In later tests with the DFT code on ScAs and WSi₂, whose bands overlap by over 1 eV, it had the right signs, and missed their small coefficients by up to 7 μV/K. In our tests on 18 doped crystals with gaps under 1 eV in r²SCAN, it missed 76 measured coefficients by 24 μV/K in the median, and nine in ten by under 100. Our checks add no k-points between the lines that a note describes, so a value can occasionally be off by several times what they show, above all where many bands cross near an edge, as in a supercell."}, "notes": ["Each mass is that of one parabolic band with as many holes and the same conductivity or Seebeck coefficient. Those are of the holes alone, and count the undoped crystal's own among them.", "While one sign of carrier conducts, the coefficient depends on how the relaxation time changes with energy, and not on its length. The second set of values has scattering in proportion to the density of states, which in doped crystals missed measurements by more, nearly always falling short, and sometimes had the wrong sign.", "Doping only moves the Fermi level in the static crystal's bands, which is crude at 10²¹ per cm³. Phonon drag and polarons are left out, and whether the crystal can be so doped or so heated isn't calculated."], "caution": "Some of these results are doubtful; see the notes after them.", "structure": {"origin_choice": 2, "cell": {"a": 3.521, "b": 3.928, "c": 9.026}, "sites": [["Ti", "2a", 0.25, 0.25, 0.0777], ["N", "2b", 0.25, 0.75, 0.0342], ["I", "2b", 0.25, 0.75, 0.6796]], "relaxed_in": "r²SCAN+rVV10", "starting_structure": "a measured one from the Crystallography Open Database"}, "values": {"net_doping_per_cm3": [1e+18, 1e+19, 1e+20, 1e+21], "seebeck_coefficient_microvolt_per_K": {"300 K": [-17, 81, 70, 68], "600 K": [-5, 33, 147, 117], "900 K": [26, 44, 164, 151]}, "seebeck_coefficient_with_scattering_by_density_of_states_microvolt_per_K": {"300 K": [32, 42, 9, 12], "600 K": [-5, 6, 20, 11], "900 K": [-30, -26, 5, 21]}, "seebeck_coefficient_by_axis_microvolt_per_K": {"a": {"300 K": [7, 116, 85, 70], "600 K": [47, 89, 179, 117], "900 K": [91, 111, 211, 150]}, "b": {"300 K": [-53, 32, 29, 70], "600 K": [-89, -67, 47, 146], "900 K": [-97, -90, 5, 181]}, "c": {"300 K": [205, 166, 65, 23], "600 K": [221, 209, 128, 54], "900 K": [232, 226, 178, 77]}}, "conductivity_over_relaxation_time_1e18_per_ohm_m_s": {"300 K": [1.1, 1.3, 6.6, 46], "600 K": [2.9, 2.9, 6.4, 45], "900 K": [5.5, 5.5, 7.4, 44]}, "conductivity_over_relaxation_time_by_axis_1e18_per_ohm_m_s": {"a": {"300 K": [1.4, 1.9, 14, 130], "600 K": [4.7, 4.9, 14, 120], "900 K": [9.9, 10, 16, 110]}, "b": {"300 K": [1.7, 1.8, 4.6, 6.9], "600 K": [3.7, 3.4, 4.0, 11], "900 K": [6.0, 5.8, 4.9, 13]}, "c": {"300 K": [0.12, 0.23, 1.6, 5.3], "600 K": [0.31, 0.38, 1.3, 4.8], "900 K": [0.48, 0.52, 1.1, 4.3]}}, "undoped_seebeck_coefficient_microvolt_per_K": {"300 K": -32, "600 K": -9, "900 K": 24}, "undoped_seebeck_coefficient_with_scattering_by_density_of_states_microvolt_per_K": {"300 K": 29, "600 K": -6, "900 K": -31}, "undoped_seebeck_coefficient_by_axis_microvolt_per_K": {"a": {"300 K": -11, "600 K": 42, "900 K": 89}, "b": {"300 K": -64, "600 K": -91, "900 K": -98}, "c": {"300 K": 208, "600 K": 222, "900 K": 232}}, "undoped_conductivity_over_relaxation_time_1e18_per_ohm_m_s": {"300 K": 1.1, "600 K": 2.9, "900 K": 5.5}, "undoped_conductivity_over_relaxation_time_by_axis_1e18_per_ohm_m_s": {"a": {"300 K": 1.4, "600 K": 4.6, "900 K": 9.8}, "b": {"300 K": 1.7, "600 K": 3.7, "900 K": 6.1}, "c": {"300 K": 0.11, "600 K": 0.3, "900 K": 0.47}}, "undoped_carriers_of_each_sign_per_cm3": {"300 K": 5e+18, "600 K": 1.8e+19, "900 K": 4.3e+19}, "fermi_level_below_the_valence_band_top_eV": {"300 K": [0.02, 0.05, 0.19, 0.4], "600 K": [0.03, 0.04, 0.15, 0.38], "900 K": [0.01, 0.02, 0.1, 0.35]}, "conductivity_mass_in_electron_masses": {"300 K": [0.25, 0.28, 0.42, 0.61], "600 K": [0.37, 0.38, 0.46, 0.62], "900 K": [0.48, 0.48, 0.52, 0.65]}, "seebeck_mass_in_electron_masses": {"300 K": [0.27, 0.3, 0.52, 2.3], "600 K": [0.48, 0.5, 0.75, 2.2], "900 K": [0.92, 0.93, 1.1, 2.1]}, "highest_power_factor_over_relaxation_time_1e10_W_per_m_K2_s": {"300 K": 21, "600 K": 61, "900 K": 99}, "doping_at_that_power_factor_per_cm3": {"300 K": 1e+21, "600 K": 1e+21, "900 K": 1e+21}, "seebeck_coefficient_at_that_power_factor_microvolt_per_K": {"300 K": 68, "600 K": 117, "900 K": 151}, "gap_of_these_bands_eV": 0.01}, "ground_state": {"method": "r²SCAN+rVV10", "program": "dft", "energy_above_hull_meV_per_atom": 0, "magnetic_order": "none"}, "notes_on_the_results": {"notes": ["The undoped crystal's own electrons and holes change the coefficient by 10 μV/K or more up to 10¹⁹ per cm³ at 300 K, up to 10²⁰ at 600 K and up to 10²⁰ at 900 K, and the second set's often at heavier doping and lower temperature too. Those values, of which some even have their sign reversed, hang on the gap, and on giving electrons and holes the same relaxation time. r²SCAN usually makes a gap too narrow. HSE06 gives these bands a gap of 0.47 eV.", "The bands have next to no gap or overlap, against a gap of 0.07 eV without spin–orbit coupling. A narrow gap or an overlap can change much with the method, and these results with it.", "Within 0.3 eV of their top, the valence bands have maxima at Γ (one valley).", "The sums count the calculated bands' states within 1.2 eV of the band edges, with BoltzTraP2's limit on the Fermi function's argument (fd._FD_XMAX) set to 60. For the second set, our script finds the mean squared velocity at each energy in bins of 0.005 meV, on up to eight randomly shifted k-meshes.", "BoltzTraP2 interpolated the bands from 470 k-points that symmetry leaves distinct, and misses further points near the edges by about 1 meV. The crystal's lattice planes lie up to 9.0 Å apart, so each k-point near a band edge was put on a line of 12 across the zone, at right angles to those planes. As a check, the sums were repeated with lines of half as many, and with a Fourier series that is smoother from one line to the next, and on a coarser mesh of the interpolated bands, each time with other random shifts. That changes the given tables of Seebeck coefficients and conductivities by 2% or less, with a coefficient's size taken as at least 86 μV/K and at most 500.", "The undoped values hang on the gap, and the coefficient above all on the assumption that electrons and holes have the same relaxation time. At 300 and 900 K the two sets disagree even in its sign, so the bands alone don't settle it.", "The values without an axis are for grains of all orientations side by side. It can conduct under 5% as well along c as it does at best, so the coefficient there is of little use, and a few carriers of the other sign can set it.", "The highest power factor is sought among the dopings of 10¹⁷ to 10²¹ per cm³ that give the coefficient the carriers' own sign, and leave the Fermi level within 0.5 eV of the gap. At 300, 600 and 900 K it is still rising at one of those limits. At 300 K its coefficient is under 100 μV/K in size, so the carriers' own conduction of heat would leave a poor thermoelectric.", "The remaining notes are on the crystal's structure and ground state.", "In r²SCAN+rVV10, a gap as narrow as this crystal's is often half the real one, or less."]}, "run_times": {"this_property": ["r²SCAN single point, 2 runs (6 atoms): 8 s (80 k-points) and 13 s (720 k-points) on 4 vCPUs (AMD EPYC).", "r²SCAN single point with band energies (6 atoms, 336 k-points, bands at 303 k-points): 7 s on 16 vCPUs (AMD EPYC).", "r²SCAN single point with band energies, 2 runs (6 atoms, 336 k-points): 9 s (bands at 4 k-points) and 14 s (bands at 15 k-points) on 4 vCPUs (AMD EPYC).", "r²SCAN+SOC single point with band energies, 4 runs (6 atoms, 432 k-points): from 12 s (bands at 32 k-points) to 22 s (bands at 103 k-points) on 16 vCPUs (AMD EPYC), summing to 67 s.", "r²SCAN+SOC single point with band energies (6 atoms, 432 k-points, bands at 210 k-points): 2.0 min on 4 vCPUs (Intel Xeon).", "BoltzTraP2, band interpolation and Boltzmann transport, 4 runs (6 atoms, 5 bands): from 15 s to 48 s (both of those: 470 irreducible k-points) on 4 vCPUs (AMD EPYC), summing to 1.9 min.", "BoltzTraP2, band interpolation and search for valleys (6 atoms, 5 bands, 266 irreducible k-points): 12 s on 4 vCPUs (AMD EPYC).", "Together these used 39 vCPU-minutes."]}}